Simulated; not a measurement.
{"formula": "Sb8Te9", "space_group": "R-3m", "property": "Raman spectrum", "method": {"name": "harmonic modes at Γ, from force constants by displacements in r²SCAN+rVV10", "program": "The DFT code, with our own scripts for the modes and their symmetries", "known_error": "In our tests on 8 metals, half of 23 measured Raman lines were met within 2.1%, but three were 13 to 15% off."}, "notes": ["Only a few kinds of bond are examined in naming a mode's motion, so it may also stretch others.", "The lines' areas aren't calculated.", "The k-points can move a metal's low modes far: in our tests a denser mesh raised one by half in one metal, and made a large imaginary one real in another.", "The values leave out spin–orbit coupling."], "caution": "Some of these results are doubtful; see the notes after them.", "values": {"lines_allowed_by_symmetry": 16, "strongest_line_cm-1": null, "strongest_line_percent_of_area": null, "strongest_line_efficiency_1e-9_per_cm_per_sr": null, "total_efficiency_1e-9_per_cm_per_sr": null, "lines": [{"frequency_cm-1": 14, "symmetry": "Eg", "kinetic_energy_and_motion": "Te 50%, Sb 50%"}, {"frequency_cm-1": 19, "symmetry": "A1g", "kinetic_energy_and_motion": "Te 61%, Sb 39%"}, {"frequency_cm-1": 45, "symmetry": "Eg", "kinetic_energy_and_motion": "Sb 55%, Te 45%"}, {"frequency_cm-1": 47, "symmetry": "Eg", "kinetic_energy_and_motion": "Sb 58%, Te 42%"}, {"frequency_cm-1": 64, "symmetry": "A1g", "kinetic_energy_and_motion": "Te 64%, Sb 36%"}, {"frequency_cm-1": 68, "symmetry": "A1g", "kinetic_energy_and_motion": "Te 64%, Sb 36%"}, {"frequency_cm-1": 83, "symmetry": "Eg", "kinetic_energy_and_motion": "Te 51%, Sb 49%; stretches Sb–Te"}, {"frequency_cm-1": 102, "symmetry": "Eg", "kinetic_energy_and_motion": "Te 98%"}, {"frequency_cm-1": 110, "symmetry": "Eg", "kinetic_energy_and_motion": "Te 56%, Sb 44%; stretches Sb–Te"}, {"frequency_cm-1": 112, "symmetry": "Eg", "kinetic_energy_and_motion": "Te 58%, Sb 42%; stretches Sb–Te"}, {"frequency_cm-1": 116, "symmetry": "A1g", "kinetic_energy_and_motion": "Te 100%; stretches Sb–Te"}, {"frequency_cm-1": 152, "symmetry": "Eg", "kinetic_energy_and_motion": "Sb 100%; stretches Sb–Sb"}, {"frequency_cm-1": 164, "symmetry": "A1g", "kinetic_energy_and_motion": "Sb 62%, Te 38%; stretches Sb–Te"}, {"frequency_cm-1": 169, "symmetry": "A1g", "kinetic_energy_and_motion": "Sb 65%, Te 35%; stretches Sb–Te"}, {"frequency_cm-1": 172, "symmetry": "A1g", "kinetic_energy_and_motion": "Sb 64%, Te 36%; stretches Sb–Te"}, {"frequency_cm-1": 180, "symmetry": "A1g", "kinetic_energy_and_motion": "Sb 98%; stretches Sb–Sb and Sb–Te"}], "optical_modes_by_where_symmetry_allows_them": {"Raman": "8A1g + 8Eg", "infrared": "8A2u + 8Eu"}}, "structure": {"cell": {"a": 4.293, "c": 103.94}, "sites": [["Sb", "6c", 0, 0, 0.1179], ["Sb", "6c", 0, 0, 0.174], ["Sb", "6c", 0, 0, 0.3523], ["Sb", "6c", 0, 0, 0.4133], ["Te", "3a", 0, 0, 0], ["Te", "6c", 0, 0, 0.0637], ["Te", "6c", 0, 0, 0.2343], ["Te", "6c", 0, 0, 0.2981], ["Te", "6c", 0, 0, 0.4676]], "relaxed_in": "r²SCAN+rVV10", "starting_structure": "a measured one from the Crystallography Open Database"}, "ground_state": {"method": "r²SCAN+rVV10", "program": "dft", "energy_above_hull_meV_per_atom": 3, "magnetic_order": "none"}, "notes_on_the_results": {"notes": ["In r²SCAN+rVV10 the crystal has no gap, so any laser would be in resonance.", "The lowest frequency is too near zero to tell whether the crystal would distort, since for such a vibration a real one under 20 cm⁻¹ can't be told from an imaginary one.", "A separate calculation of its harmonic spectrum, by frozen waves, found no imaginary mode at its own wavevectors.", "The remaining notes are on the crystal's structure and ground state.", "The ground state's bands, in r²SCAN+rVV10, touch or overlap only slightly, and that functional can close a real gap."]}, "run_times": {"this_property": ["r²SCAN+rVV10 finite-difference Γ-point phonons with their ground state (17 atoms, 196 k-points): 37 min on 16 vCPUs (AMD EPYC)."]}}